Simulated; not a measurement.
{"formula": "Sc3RhIn3Sn2", "space_group": "P-62m", "property": "plasma frequency and Fermi velocity", "method": {"name": "r²SCAN", "program": "The DFT code and BoltzTraP2 26.3.1", "known_error": "In our tests on 28 metals, its plasma frequencies missed the measured ones by 13% in the median and were mostly too high, most of all in the magnets Fe and FeSn, at 1.7 and 2.6 times the measured."}, "notes": ["BoltzTraP2 interpolated the bands from 592 irreducible k-points. The sums over the Fermi surface are at 300 K, without spin–orbit coupling. The plasma frequency is Drude's, unscreened. All electrons are taken to have one mean free path λ, which isn't calculated. Correlations that make electrons heavier are left out."], "values": {"plasma_frequency_eV": 2.87, "rms_fermi_velocity_1e5_m_per_s": 4.55, "resistivity_times_mean_free_path_1e-16_ohm_m2": 27.9, "lowest_plasma_frequency_eV": 2.81, "highest_plasma_frequency_eV": 2.9, "resistivity_times_mean_free_path_along_best_axis_1e-16_ohm_m2": 26.1, "resistivity_times_mean_free_path_along_worst_axis_1e-16_ohm_m2": 28.9}, "structure": {"cell": {"a": 7.359, "c": 4.205}, "sites": [["Sc", "3f", 0.3866, 0, 0], ["Rh", "1a", 0, 0, 0], ["In", "3g", 0.7603, 0, 0.5], ["Sn", "2d", "1/3", "2/3", 0.5]], "relaxed_in": "r²SCAN", "starting_structure": "a calculated one from the Alexandria database"}, "ground_state": {"method": "r²SCAN", "program": "dft", "energy_above_hull_meV_per_atom": 30, "magnetic_order": "none"}, "notes_on_the_results": {"notes": ["The plasma frequency is 2.90 eV in the ab plane and 2.81 along c, with a root mean square of 2.87. On their own k-mesh, these sums have 0.33 states per eV and atom at the Fermi level.", "The resistivity times λ is 28.9 × 10⁻¹⁶ Ω m² in the ab plane and 26.1 along c, with a harmonic mean of 27.9."]}, "run_times": {"this_property": ["r²SCAN single point with band energies, 2 runs (9 atoms, 270 k-points): 26 s (bands at 48 k-points) and 39 s (bands at 108 k-points) on 4 vCPUs (Intel Xeon).", "r²SCAN single point with band energies, 5 runs (9 atoms, 270 k-points): from 15 s (bands at 252 k-points) to 53 s (bands at 320 k-points) on 16 vCPUs, summing to 2.4 min.", "BoltzTraP2, band interpolation and Boltzmann transport, 4 runs (9 atoms, 6 bands): from 3 s (48 irreducible k-points) to 5 s (592 irreducible k-points) on 4 vCPUs (AMD EPYC), summing to 15 s.", "Together these used 44 vCPU-minutes."]}}